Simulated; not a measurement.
{"formula": "Ag2AuAl", "space_group": "I4/mmm", "property": "plasma frequency and Fermi velocity", "method": {"name": "r²SCAN", "program": "The DFT code and BoltzTraP2 26.3.1", "known_error": "In our tests on 28 metals, its plasma frequencies missed the measured ones by 13% in the median and were mostly too high, most of all in the magnets Fe and FeSn, at 1.7 and 2.6 times the measured."}, "notes": ["BoltzTraP2 interpolated the bands from 278 irreducible k-points. The sums over the Fermi surface are at 300 K, without spin–orbit coupling. The plasma frequency is Drude's, unscreened. All electrons are taken to have one mean free path λ, which isn't calculated. Correlations that make electrons heavier are left out."], "values": {"plasma_frequency_eV": 7.21, "rms_fermi_velocity_1e5_m_per_s": 11.4, "resistivity_times_mean_free_path_1e-16_ohm_m2": 11.4, "lowest_plasma_frequency_eV": 5.97, "highest_plasma_frequency_eV": 7.76, "resistivity_times_mean_free_path_along_best_axis_1e-16_ohm_m2": 10.2, "resistivity_times_mean_free_path_along_worst_axis_1e-16_ohm_m2": 14.8}, "structure": {"cell": {"a": 3.912, "c": 8.692}, "sites": [["Ag", "4d", 0, 0.5, 0.25], ["Au", "2a", 0, 0, 0], ["Al", "2b", 0, 0, 0.5]], "relaxed_in": "r²SCAN", "starting_structure": "a calculated one from the Alexandria database"}, "ground_state": {"method": "r²SCAN", "program": "dft", "energy_above_hull_meV_per_atom": 70, "magnetic_order": "none"}, "notes_on_the_results": {"notes": ["The plasma frequency is 7.76 eV in the ab plane and 5.97 along c, with a root mean square of 7.21. On their own k-mesh, these sums have 0.25 states per eV and atom at the Fermi level.", "The resistivity times λ is 10.2 × 10⁻¹⁶ Ω m² in the ab plane and 14.8 along c, with a harmonic mean of 11.4."]}, "run_times": {"this_property": ["r²SCAN single point with band energies, 3 runs (4 atoms, 600 k-points): from 8 s (bands at 114 k-points) to 14 s (bands at 320 k-points) on 4 vCPUs (Intel Xeon), summing to 33 s.", "BoltzTraP2, band interpolation and Boltzmann transport, 2 runs (4 atoms, 3 bands): 10 s (114 irreducible k-points) and 10 s (278 irreducible k-points) on 4 vCPUs (AMD EPYC).", "Together these used 3.5 vCPU-minutes."]}}